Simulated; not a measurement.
{"formula": "Rb2BaNp2O7", "space_group": "I4/mmm", "property": "effective masses", "method": {"name": "r²SCAN without spin–orbit coupling or phonons, as the bare bands' conductivity masses, averaged over each edge's carriers at 300 K", "program": "The DFT code and BoltzTraP2 26.3.1", "known_error": "We have no test on magnets or on bands as narrow as its electrons', whose masses depend strongly on the functional, and whose real carriers often hop as small polarons."}, "notes": ["A carrier's mass is the harmonic mean over directions.", "The distance to the next band is the least at one k-point, among the states within 0.1 eV of the edge.", "The masses are averaged over magnetic domains.", "The moments are held in their order, which a real crystal may have lost at 300 K. Another order, even of nearly the same energy, can halve or double a heavy mass.", "Values are capped at 50 mₑ. A heavier mass is only rough, and the interpolation's noise can make it far too light.", "In reality an actinide's 5f bands are much changed by spin–orbit coupling and by correlation, which are left out, so the figures for any edge that is made of them are only a rough guide.", "Coordinates of k are in the reciprocal axes of the conventional cell.", "The remaining notes are on the crystal's structure and ground state.", "A partly filled 5f shell has several states in r²SCAN, and a calculation can end in one that is up to 0.1 eV per atom above the lowest, with another gap and another ranking of the magnetic orders.", "The ground state's moments on neptunium are the spins alone, without the orbital moments that spin–orbit coupling brings. The real moments on neptunium, and their order, may be quite different, or they may vanish.", "r²SCAN puts the filled 5f levels of neptunium too high and the empty ones too low, so the real gap may be much wider than r²SCAN's, as it was by 1.5 to 2 eV in our tests of three dioxides.", "With spin–orbit coupling a gap in r²SCAN is usually too narrow, so it needn't be nearer the real one than the gap without.", "r²SCAN can choose the wrong magnetic order, or give one to a crystal that really has none."], "caution": "Some of these results are doubtful; see the notes after them.", "values": {"electron_mass_mₑ": 6.1, "electron_masses_by_direction_mₑ": {"in the ab plane": 4.1, "along c": "over 50"}, "electron_density_of_states_mass_mₑ": 6.3, "effective_density_of_conduction_states_at_300_K_per_cm3": 4e+20, "conduction_bottom_at": "zone-boundary point k = (0.5, 0.5, 0)", "distance_to_the_next_conduction_band_of_its_spin_eV": 0.05, "hole_mass_mₑ": 2.6, "hole_masses_by_direction_mₑ": {"in the ab plane": 1.7, "along c": "over 50"}, "hole_density_of_states_mass_mₑ": 3.4, "effective_density_of_valence_states_at_300_K_per_cm3": 1.6e+20, "valence_top_at": "Γ", "distance_to_the_next_valence_band_of_its_spin_eV": 0.69}, "structure": {"cell": {"a": 4.387, "c": 22.496}, "sites": [["Rb", "4e", 0, 0, 0.1903], ["Ba", "2a", 0, 0, 0], ["Np", "4e", 0, 0, 0.4042], ["O", "2b", 0, 0, 0.5], ["O", "4e", 0, 0, 0.3174], ["O", "8g", 0, 0.5, 0.0872]], "relaxed_in": "r²SCAN", "starting_structure": "a calculated one from the Alexandria database"}, "ground_state": {"method": "r²SCAN", "program": "dft", "energy_above_hull_meV_per_atom": 9, "magnetic_order": "antiferromagnetic"}, "notes_on_the_results": {"notes": ["Electrons, whose edge lies at the zone-boundary point k = (0.5, 0.5, 0): 4.06 mₑ in the ab plane and 13000 along c, with a harmonic mean of 6.10. Their density-of-states mass, with all bands and valleys, is 6.34 mₑ. At the edge's own wavevector, the next band of its spin lies 0.10 eV higher. Among the states within 0.1 eV of the edge, that vertical distance falls to about 0.05 eV.", "Holes, whose edge lies at Γ: 1.73 mₑ in the ab plane and 16000 along c, with a harmonic mean of 2.59. Their density-of-states mass, with all bands and valleys, is 3.37 mₑ. At the edge's own wavevector, the next band of its spin lies 0.78 eV lower. Among the states within 0.1 eV of the edge, that vertical distance falls to about 0.69 eV.", "The gap of these bands, 0.63 eV, is well under HSE06's, 2.54, so their edges may be other states than the real ones, or have other shapes.", "The remaining notes are on the crystal's structure and ground state.", "A distortion to a lower symmetry strains the crystal by up to 0.5% and shifts atoms by up to 0.04 Å, which is averaged out in the structure that is given."]}, "run_times": {"this_property": ["r²SCAN single point with band energies, 6 runs (12 atoms, 200 k-points, spin-polarised): from 90 s (bands at 1 k-point) to 2.7 min (bands at 320 k-points) on 16 vCPUs (Intel Xeon), summing to 13 min.", "BoltzTraP2, band interpolation and Boltzmann transport (12 atoms, 10 bands, 473 irreducible k-points): 6 s on 4 vCPUs (AMD EPYC).", "Together these used 3.4 vCPU-hours."]}}